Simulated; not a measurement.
{"formula": "GdNi3", "space_group": "R-3m", "property": "surface energy and work function", "of": {"face": "(0 1 -1 2)", "termination": "3 Ni, with Gd at 0.24 Å beneath it as cut"}, "method": {"name": "r²SCAN on a slab", "program": "dft", "known_error": "In our r²SCAN tests on four faces of Fe and Ni, work functions were 0.25 to 1.0 eV too low, and Fe's mean surface energy matched measurement; other magnets' are untested."}, "notes": ["The slab was started in the crystal's magnetic order, and no other was tried at the face.", "The surface stress is rough: in our test on one face of a metal, it went from 0.8 to 1.9 N/m with the mesh and the thickness.", "The moments are sizes, for each element's outermost atoms, however deep those lie. Each is within a sphere whose radius is about 0.4 of its atom's shortest bond, so a change in that bond at the face changes the value by that alone.", "The cut breaks 33.0 Gd–Ni (2.84 to 3.16 Å), 23.6 Ni–Ni (2.42 to 2.86 Å) and 4.7 Gd–Gd (3.17 Å) bonds per nm², for the two new faces together.", "The slab is bare and stoichiometric. A learned potential (PET-OMat, with Tb for Gd) chose its cut and starting positions, from which r²SCAN relaxed it. A reconstruction may have been missed, and no other thickness was tried.", "The remaining notes are on the crystal's structure and ground state.", "r²SCAN can give a metal moments that are too large, or that the real one lacks, and can choose the wrong order."], "structure": {"cell": {"a": 4.949, "c": 24.212}, "sites": [["Gd", "3a", 0, 0, 0], ["Gd", "6c", 0, 0, 0.1384], ["Ni", "3b", 0, 0, 0.5], ["Ni", "6c", 0, 0, 0.3331], ["Ni", "18h", 0.1663, 0.8337, 0.2524]], "relaxed_in": "r²SCAN", "starting_structure": "a measured one from the Crystallography Open Database", "slab": {"atoms": 36, "thickness_A": 12.1, "surface_cell": {"a": 4.95, "b": 8.56, "gamma": 90.0}}}, "values": {"surface_energy_J_per_m2": 1.77, "work_function_eV": 3.64, "tensile_surface_stress_averaged_over_directions_N_per_m": 2.0, "outer_atoms_move_out_from_slab_middle_A": {"Ni": -0.19}, "moment_within_spheres_of_topmost_atoms_μB": {"Ni": 0.48, "Gd": 7.21}, "their_moment_within_spheres_in_the_crystal_μB": {"Ni": 0.38, "Gd": 7.14}}, "ground_state": {"method": "r²SCAN", "program": "dft", "energy_above_hull_meV_per_atom": 0, "magnetic_order": "ferrimagnetic"}, "run_times": {"this_property": ["The learned potential PET-OMat, first guess at the structure, which DFT may not use (12 atoms): 11 s on 4 vCPUs (AMD EPYC).", "The learned potential PET-OMat, screening and relaxations of candidate slabs, 3 runs (at most 96 atoms): from 66 s (1 face) to 4.3 min (12 faces) on 16 vCPUs, summing to 6.9 min.", "r²SCAN relaxation in a fixed cell (24 atoms, 64 k-points, spin-polarised, cell with vacuum, 4 steps): 3.2 min on 4 vCPUs (Intel Xeon Platinum 8488C).", "r²SCAN relaxation in a fixed cell, 2 runs (spin-polarised, cell with vacuum): 3.2 min (36 atoms, 64 k-points, 4 steps) and 5.8 min (72 atoms, 20 k-points, 5 steps) on 16 vCPUs (AMD EPYC).", "r²SCAN single point, 2 runs (spin-polarised): 6.4 min (12 atoms, 1,089 k-points) and 7.2 min (24 atoms, 121 k-points, cell with vacuum) on 4 vCPUs (Intel Xeon Platinum 8259CL).", "r²SCAN single point, 2 runs (spin-polarised, cell with vacuum): 4.0 min (36 atoms, 121 k-points) and 6.6 min (72 atoms, 42 k-points) on 16 vCPUs (AMD EPYC).", "r²SCAN relaxation in a fixed cell, 2 runs (40 k-points, spin-polarised, cell with vacuum, 4 steps): 2.2 min (36 atoms) and 3.2 min (48 atoms) on 16 vCPUs (AMD EPYC).", "r²SCAN single point, 3 runs (spin-polarised): from 7 s (36 atoms, 77 k-points, cell with vacuum) to 12 s (24 atoms, 672 k-points) on one H100 GPU, summing to 28 s.", "r²SCAN single point, 3 runs (spin-polarised): from 99 s (12 atoms, 1,309 k-points) to 9.0 min (24 atoms, 693 k-points) on 16 vCPUs (AMD EPYC), summing to 13 min.", "Together these used 13 vCPU-hours and 28 s of an H100.", "These runs were for 5 cuts of its faces together."]}}